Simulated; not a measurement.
{"formula": "K4BaU3O12", "space_group": "Im-3m", "property": "large polarons", "method": {"name": "r²SCAN, by Fröhlich's model and Feynman's solution of it, from the band masses, the Born charges and the vibrations at Γ", "program": "dft", "known_error": "In our tests on six simple semiconductors and halides, the electrons' coupling lay within 20% of the value that follows from measurements in five (listed by Devreese, arXiv:cond-mat/0004497) and was half of it in CuCl (whose measured phonon we took from memory), and holes, edges of d or f bands and compounds of Pb, Bi or Po weren't tested."}, "notes": ["Spin–orbit coupling is left out. Where an edge is made of the levels of U, other than s levels, it can change that carrier's mass severalfold, and the other values change with the mass.", "Masses are in electron masses, at the polar phonons' energy from each band edge, and α is the Fröhlich coupling. The model leaves out short-range forces, which can trap a carrier whatever its α.", "The remaining notes are on the crystal's structure and ground state.", "A real form can lie above another if it is made at high pressure or temperature. DFT can also misrank two forms, as r²SCAN puts rutile above anatase, and hcp Co above bcc.", "Where empty 5f levels set the gap, that in r²SCAN can be far narrower than a hybrid functional's, and we haven't tested it against measurement.", "With spin–orbit coupling a gap in r²SCAN is usually too narrow, so it needn't be nearer the real one than the gap without."], "caution": "Some of these results are doubtful; see the notes after them.", "structure": {"cell": {"a": 8.825}, "sites": [["K", "8c", 0.25, 0.25, 0.25], ["Ba", "2a", 0, 0, 0], ["U", "6b", 0, 0.5, 0.5], ["O", "12d", 0.25, 0, 0.5], ["O", "12e", 0.2841, 0, 0]], "relaxed_in": "r²SCAN", "starting_structure": "a calculated one from the Materials Project"}, "values": {"electron_frohlich_coupling": null, "electron_polaron_binding_meV": null, "electron_polaron_mass_m_e": null, "hole_frohlich_coupling": null, "hole_polaron_binding_meV": null, "hole_polaron_mass_m_e": null, "mean_longitudinal_polar_phonon_meV": null}, "ground_state": {"method": "r²SCAN", "program": "dft", "energy_above_hull_meV_per_atom": 35, "magnetic_order": "none"}, "notes_on_the_results": {"notes": ["A vibration at Γ is imaginary, at 75i cm⁻¹, so the crystal would distort. That vibration's kinetic energy is 100% O.", "ε∞ is 4.07. What follows is for the undistorted crystal, and leaves out any vibration that stays imaginary with the long wave's own field. By the others, 1/ε∞ − 1/ε₀, as a mean over directions, is 0.195. The longitudinal polar modes that screen most lie between 13 and 98 meV. One mean stands for them only roughly. Of all this, only ε∞ counts as a value.", "Electrons, at H: the conductivity mass is 20, and α uses ⟨√m⟩² = 18. Summed over the polar modes, α is 13.69, and with a mean phonon of 56 meV the length √(ħ/2mω) is 1.9 Å. The polaron is bound by 1280 meV, and its mass is 11000. The polaron's binding and mass are unsure, since so strongly coupled a carrier may well trap itself and hop, which a large polaron's model doesn't describe. None of these numbers for the electrons counts as a value, since the crystal would distort.", "Holes, at Γ: the conductivity mass is 1.6, and α uses ⟨√m⟩² = 1.8, over 3 bands. Summed over the polar modes, α is 4.34, and with a mean phonon of 56 meV the length √(ħ/2mω) is 6.1 Å. The polaron is bound by 261 meV, and its mass is 5.5. The bands' mixing, which is left out, would make the polaron heavier. By direction and band, the masses run from about 0.51 to 5.6 or more, so one mass stands for them only roughly. None of these numbers for the holes counts as a value, since the crystal would distort.", "The remaining notes are on the crystal's structure and ground state.", "Another structure of this formula, one from the Materials Project in space group R-3m, lies 27 meV per atom below the crystal."]}, "run_times": {"this_property": ["r²SCAN DFPT Γ-point phonons, permittivity and Born charges with their ground state (20 atoms, 4×4×4 k-mesh, 4×4×4 k-mesh for the field's response in a reduced basis): 9.5 min on 16 vCPUs (Intel Xeon).", "r²SCAN single point with band energies, 2 runs (20 atoms, 3×3×3 k-mesh, bands at 49 k-points): 10 to 15 s each on 16 vCPUs (Intel Xeon).", "Together these used 2.6 vCPU-hours."]}}